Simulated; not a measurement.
{"formula": "Rb2AgAs3Se6", "space_group": "P2_1/c", "property": "point defect", "of": {"defect": "Ba on Rb's site", "site": ["Rb", "4e", 0.2763, 0.6299, 0.6104]}, "method": {"name": "HSE06 supercell at one k-point, with the atoms held where r²SCAN+rVV10 left them after a search in PBEsol, and corrected for its size", "program": "VASP 6.6.1, with our DFT code for the band gap and the permittivities, and pydefect 0.10.1 for the correction"}, "notes": ["Charges from +1 to −1 were calculated, in a supercell of 96 atoms whose images lie 14.9 Å apart. There, at one mean-value k-point, away from Γ, VASP relaxed twelve defect structures with PBEsol, and then, with r²SCAN+rVV10, the best at each charge that the defect held. A relaxation stops, often at its first step in the second functional, once it is predicted to gain under 4 meV more in the first or 8 meV in the second, and that gain is counted. One that runs out of steps may have up to 50 meV left. The size correction (after Kumagai and Oba) uses a static permittivity of 8.1 to 10.9 by axis. Of two sites it is on the one that is lowest at a charge of +1, by 0.06 eV in PBEsol. Its other charges were started only there, and on another site its levels may differ.", "Only the nearest neighbours are listed, so longer bonds may be left out.", "The remaining notes are on the crystal's structure and ground state.", "r²SCAN+rVV10 puts Cu's and Ag's filled d levels too high, so such a compound's gap is typically 0.6 to 1.1 eV too narrow, and can close."], "caution": "Some of these results are doubtful; see the notes after them.", "structure": {"cell": {"a": 12.712, "b": 7.702, "c": 18.233, "beta": 128.44}, "sites": [["Rb", "4e", 0.0799, 0.1105, 0.2328], ["Rb", "4e", 0.2763, 0.6299, 0.6104], ["Ag", "4e", 0.0285, 0.0057, 0.425], ["As", "4e", 0.2811, 0.0905, 0.6541], ["As", "4e", 0.3399, 0.5442, 0.3684], ["As", "4e", 0.3898, 0.1613, 0.5065], ["Se", "4e", 0.0858, 0.2358, 0.0505], ["Se", "4e", 0.1578, 0.6783, 0.231], ["Se", "4e", 0.2241, 0.1051, 0.9182], ["Se", "4e", 0.2531, 0.5832, 0.9567], ["Se", "4e", 0.3855, 0.2113, 0.8086], ["Se", "4e", 0.4567, 0.2354, 0.6606]], "relaxed_in": "r²SCAN+rVV10", "starting_structure": "a measured one from the Crystallography Open Database"}, "values": {"host_band_gap_eV": 2.14, "stable_charges": [1, 0], "further_charges_may_be_stable": true, "transition_levels": [{"charges": "+1/0", "above_valence_band_eV": null, "below_conduction_band_eV": null}]}, "ground_state": {"method": "r²SCAN+rVV10", "program": "our DFT code", "energy_above_hull_meV_per_atom": 0, "magnetic_order": "none"}, "notes_on_the_results": {"notes": ["VASP then ran HSE06 on two of the defect's structures and on the perfect cell, with the atoms held. Those are the states that were stable in r²SCAN or might become so, and the hybrid hasn't tested any other charge. The valence-band top is the perfect cell's highest level, moved by r²SCAN's step from its k-point to the true top, and the gap of 2.1 eV is HSE06's by our DFT code.", "As the Fermi level rises through the gap, the defect's charge goes from +1 to 0. (+1/0) isn't settled: at a charge of 0, the study in r²SCAN, with self-interaction taken out, traps its electron, and the hybrid binds it less than that study does, and by under 0.6 eV if at all, on a structure from that study. It isn't known whether the defect can turn negative.", "Counting from the valence-band top, the study from r²SCAN+rVV10's energies, in the same gap, has (+1/0) at 1.72 eV. That study's energy at a charge of 0 isn't plain r²SCAN's, whose self-interaction tends to spread a carrier. The trapped electron's energy is taken from its orbital, as calculated in the same structure without that carrier. Not all of that study's levels are settled.", "At a charge of +1, it has 8 Se at 3.34 to 3.63 Å, 1 As at 3.55 Å and 1 Ag at 3.96 Å, where Rb had 8 Se at 3.42 to 3.70 Å, 1 As at 3.63 Å and 1 Ag at 4.06 Å.", "With self-interaction taken out, the study in r²SCAN traps an electron 0.42 eV from the conduction-band bottom, at a charge of 0. Methods can differ by half an eV or more on such a carrier, even on one structure.", "At a charge of −1 the extra electrons spread widely from each of the search's usual starting structures that settled in PBEsol, whose conduction band lies too low. So four distorted starting structures were relaxed again at a k-point where that band lies 0.07 eV higher. None gave a settled structure with those electrons localised in the gap. A DX centre isn't ruled out.", "These further numbers aren't settled. A state at a charge of 0 isn't counted, since a carrier is bound less than in r²SCAN with its self-interaction taken out. If it is counted, then by HSE06's own states, at +1 and 0, (+1/0) lies 0.19 eV below the conduction-band bottom.", "No starting structure put a second electron into the first one's distortion, so a state with two may lie lower than any here, which would deepen its level or add one."], "on_the_method": {"known_error": "Twenty donors' levels were 0.13 eV from measured ones on average, but the eight deeper than 0.1 eV were 0.3 off and the worst 1.2."}}, "run_times": {"this_property": ["Our DFT code, r²SCAN single point, 2 runs (48 atoms): 16 s (12 k-points) and 36 s (32 k-points) on 16 vCPUs (Intel Xeon).", "Our DFT code, r²SCAN single point with band energies, 4 runs (48 atoms): from 36 s (18 k-points, bands at 4 k-points) to 1.9 min (12 k-points, bands at 43 k-points) on 16 vCPUs, summing to 4.4 min.", "Our DFT code, HSE06 single point with band energies (48 atoms, 4 k-points, bands at 3 k-points): 3.0 h on 32 vCPUs (Intel Xeon).", "Our DFT code, r²SCAN DFPT Γ-point phonons, permittivity and Born charges with their ground state (48 atoms, 12 k-points, further k-points of its own for the field's response): 9.8 min on 16 vCPUs (Intel Xeon).", "pydefect, finite-size charge corrections, 15 runs: 2 to 4 s each on 4 vCPUs, summing to 36 s.", "Its runs, timed or not, include those on the perfect crystal, and the semilocal search for the defect's structures."]}}